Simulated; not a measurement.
{"series": "Exchange of hydroxide, oxide or water for C₂H₅NO₂, to give Zr(IV) with n × glycinate, at a net charge of +2", "what_changes": "the number of ligands, n", "about": "These values are gathered from the members' own records, and the series may have further members that aren't given here. A pair of members is compared in the methods that have both. The methods disagree on it if two put it in opposite orders, each by more than any stated margin, and it's otherwise too close to tell if one is within that margin. Signs are counted likewise. A percentage is null where the mean size is within the margin. Agreement between methods doesn't show that they're right.", "quantities": [{"quantity": "log₁₀ K of exchange, with 12 outer waters", "methods_and_checks": ["Single points in def2-TZVPD and SMD water, with any CCSD(T) in a local approximation (DLPNO) and near its basis limit, on B3LYP-D4's structures and vibrations of the lowest forms that a learned potential proposed, at 25 °C. Any CCSD(T) has ωB97M-V's outer waters. All methods share their arrangements, which scatter by about 6 kJ/mol a solute, so small differences between members may be chance. We found too few measured constants of this sort to check it. As a rough guide, this is the check of our binding constants. Against 553 binding constants that were measured, or follow from measured constants, ωB97M-V's values with 12 outer waters were 2.5 powers of ten off on average (50% of their mean size), with a mean error of +1.8."], "members": [{"member": "n = 1", "note": "[Zr(OH)₂(H₂O)₆]²⁺ + C₂H₅NO₂ ⇌ [Zr(C₂H₅NO₂)(OH)₂(H₂O)₄]²⁺ + 2 H₂O.", "ωB97M-V": 0.6, "PBE0-D3(BJ)": 1.2, "r²SCAN-D4": 0.4, "CCSD(T)": 1.3}, {"member": "n = 2", "note": "[Zr(C₂H₅NO₂)(OH)₂(H₂O)₄]²⁺ + C₂H₅NO₂ ⇌ [Zr(C₂H₄NO₂)(C₂H₅NO₂)(OH)(H₂O)₃]²⁺ + 2 H₂O.", "ωB97M-V": 4.4, "PBE0-D3(BJ)": 6.6, "r²SCAN-D4": 3.7}], "agreement": {"margin": 0.5, "all methods": {"on_each_member's_sign": {"agree": 1, "disagree": 0, "too_close_to_tell": 1}, "on_each_pair's_order": {"agree": 1, "disagree": 0}}, "PBE0-D3(BJ) against ωB97M-V": {"on_each_member's_sign": {"agree": 2, "disagree": 0}, "on_each_pair's_order": {"agree": 1, "disagree": 0}, "mean_difference": 1.4, "mean_absolute_difference_as_percent_of_the_mean_size": 56.0, "mean_absolute_difference_in_changes_between_members_as_percent_of_their_mean_size": 42.1}, "r²SCAN-D4 against ωB97M-V": {"on_each_member's_sign": {"agree": 1, "disagree": 0, "too_close_to_tell": 1}, "on_each_pair's_order": {"agree": 1, "disagree": 0}, "mean_difference": -0.45, "mean_absolute_difference_as_percent_of_the_mean_size": 18.0, "mean_absolute_difference_in_changes_between_members_as_percent_of_their_mean_size": 13.2}}}, {"quantity": "log₁₀ K of exchange, with no outer waters", "methods_and_checks": ["Single points in def2-TZVPD and SMD water, with any CCSD(T) in a local approximation (DLPNO) and near its basis limit, on B3LYP-D4's structures and vibrations of the lowest forms that a learned potential proposed, at 25 °C. Each species' form was chosen by ωB97M-V, allowing for outer waters, and so needn't be its lowest without them, or in another method. We found too few measured constants of this sort to check it. As a rough guide, this is the check of our binding constants. Against 553 binding constants that were measured, or follow from measured constants, ωB97M-V's values with no outer waters were 9.3 powers of ten off on average (185% of their mean size), with a mean error of +9.3."], "members": [{"member": "n = 1", "note": "[Zr(OH)₂(H₂O)₆]²⁺ + C₂H₅NO₂ ⇌ [Zr(C₂H₅NO₂)(OH)₂(H₂O)₄]²⁺ + 2 H₂O.", "ωB97M-V": 6.9, "PBE0-D3(BJ)": 6.7, "r²SCAN-D4": 6.6, "LC-ωPBE-D3(BJ)": 7.3, "CCSD(T)": 7.6}, {"member": "n = 2", "note": "[Zr(C₂H₅NO₂)(OH)₂(H₂O)₄]²⁺ + C₂H₅NO₂ ⇌ [Zr(C₂H₄NO₂)(C₂H₅NO₂)(OH)(H₂O)₃]²⁺ + 2 H₂O.", "ωB97M-V": 4.7, "PBE0-D3(BJ)": 6.8, "r²SCAN-D4": 3.6, "LC-ωPBE-D3(BJ)": 6.5}], "agreement": {"margin": 0.5, "all methods": {"on_each_member's_sign": {"agree": 2, "disagree": 0}, "on_each_pair's_order": {"agree": 0, "disagree": 0, "too_close_to_tell": 1}}, "PBE0-D3(BJ) against ωB97M-V": {"on_each_member's_sign": {"agree": 2, "disagree": 0}, "on_each_pair's_order": {"agree": 0, "disagree": 0, "too_close_to_tell": 1}, "mean_difference": 0.95, "mean_absolute_difference_as_percent_of_the_mean_size": 19.8, "mean_absolute_difference_in_changes_between_members_as_percent_of_their_mean_size": 104.5}, "r²SCAN-D4 against ωB97M-V": {"on_each_member's_sign": {"agree": 2, "disagree": 0}, "on_each_pair's_order": {"agree": 1, "disagree": 0}, "mean_difference": -0.7, "mean_absolute_difference_as_percent_of_the_mean_size": 12.1, "mean_absolute_difference_in_changes_between_members_as_percent_of_their_mean_size": 36.4}, "LC-ωPBE-D3(BJ) against ωB97M-V": {"on_each_member's_sign": {"agree": 2, "disagree": 0}, "on_each_pair's_order": {"agree": 1, "disagree": 0}, "mean_difference": 1.1, "mean_absolute_difference_as_percent_of_the_mean_size": 19.0, "mean_absolute_difference_in_changes_between_members_as_percent_of_their_mean_size": 63.6}}}, {"quantity": "the product's shortest bond from the centre to that ligand, in Å", "methods_and_checks": ["B3LYP-D4 in C-PCM water, with no outer waters. Each species' form was chosen by ωB97M-V, allowing for outer waters, and so needn't be its lowest without them, or in another method."], "members": [{"member": "n = 1", "note": "In [Zr(C₂H₅NO₂)(OH)₂(H₂O)₄]²⁺.", "B3LYP-D4": 2.284}, {"member": "n = 2", "note": "In [Zr(C₂H₄NO₂)(C₂H₅NO₂)(OH)(H₂O)₃]²⁺.", "B3LYP-D4": 2.12}]}]}